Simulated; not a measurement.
{"formula": "V4AlC2S", "space_group": "P-6m2", "property": "electric field gradients and quadrupole couplings", "method": {"name": "r²SCAN", "program": "dft", "known_error": "In our tests on 74 crystals, 83 quadrupole couplings of various elements lay typically 10% from the measured ones, and within 25% four times in five, though small ones can be far off."}, "notes": ["The gradients are for atoms at rest. Vzz is the tensor's principal value of largest size. A coupling is the size of eQVzz/h, for the isotope's tabulated quadrupole moment Q (Stone, IAEA, INDC(NDS)-0833, 2021). A site's number counts its element's sites in the structure's order."], "caution": "Some of these results are doubtful; see the notes after them.", "structure": {"cell": {"a": 3, "c": 11.855}, "sites": [["V", "2g", 0, 0, 0.3612], ["V", "2h", "1/3", "2/3", 0.1807], ["Al", "1a", 0, 0, 0], ["C", "2i", "2/3", "1/3", 0.2668], ["S", "1d", "1/3", "2/3", 0.5]], "relaxed_in": "r²SCAN", "starting_structure": "a calculated one from the Open Quantum Materials Database"}, "values": {"sites": {"V1": {"Vzz_1e21_V_per_m2": 0.72, "asymmetry": 0.0, "isotope": "51V", "quadrupole_coupling_size_MHz": 0.901, "highest_NQR_line_MHz": 0.193}, "V2": {"Vzz_1e21_V_per_m2": 1.09, "asymmetry": 0.0, "isotope": "51V", "quadrupole_coupling_size_MHz": 1.37, "highest_NQR_line_MHz": 0.293}, "Al": {"Vzz_1e21_V_per_m2": -3.86, "asymmetry": 0.0, "Vzz_axis": "along c", "isotope": "27Al", "quadrupole_coupling_size_MHz": 13.7, "highest_NQR_line_MHz": 4.1}, "C": {"Vzz_1e21_V_per_m2": 0.36, "asymmetry": 0.0}, "S": {"Vzz_1e21_V_per_m2": 2.07, "asymmetry": 0.0, "isotope": "33S", "quadrupole_coupling_size_MHz": 3.48, "highest_NQR_line_MHz": 1.74}}}, "ground_state": {"method": "r²SCAN", "program": "dft", "energy_above_hull_meV_per_atom": 94, "magnetic_order": "none"}, "notes_on_the_results": {"notes": ["By Löwdin's projections, Al's p orbital along the axis of Vzz holds 0.99 electrons, and the two across it 0.69 each on average. These counts move charge from anions to cations, so they compare only between sites with like neighbours, and to about 0.03 electron. In our tests such counts followed large changes of a gradient, but not always those of about 10%.", "At V1, V2, C and S, a coarser mesh of k-points may change the gradient by up to a quarter, or by 0.04 × 10²¹ V/m² where it is small."]}, "run_times": {"this_property": ["r²SCAN single point with electric field gradients (8 atoms, 5,103 k-points): 11 s on 16 vCPUs (AMD EPYC).", "r²SCAN single point with electric field gradients (8 atoms, 2,646 k-points): 27 s on 4 vCPUs (AMD EPYC).", "r²SCAN single point (8 atoms, 1,280 k-points): 19 s on 4 vCPUs (AMD EPYC).", "Together these used 6.0 vCPU-minutes."]}}